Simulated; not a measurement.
{"material": "amorphous Zr₃₆Ti₃₄Al₃₀ oxide", "family": "amorphous high-κ oxides", "design": {"base": "Zr", "second": "Ti", "second_percent": 34, "third": "Al", "third_percent": 30, "fourth": null, "fourth_percent": 0, "nitrogen": 0}, "nominal_atomic_percent": {"Al": 10.53, "O": 64.91, "Ti": 11.93, "Zr": 12.63}, "method": "One cell of this glass, which learned potentials quenched from the melt and DFT then relaxed. One cell's values scatter about the glass's. Springs kept the hot anions from pairing. So fast a quench leaves more disorder than a real glass has, and the composition may really crystallise or unmix. VASP then calculated the cells in r²SCAN+rVV10 at one k-point, without spin. A cell counts as relaxed if no force is over 0.15 eV/Å. A learned potential proposes how the ions follow a strain or a field, and directions in which it slides are pinned. That can leave one cell's modulus a fifth too high. The moduli are Voigt's averages, an upper bound. Neighbours are counted within 1.32 times the cation's usual distance to its three nearest anions, and their means are over the cations. The mean bond length averages each kind of bond's median. The formation energy is from the elements' crystals and molecules, whose runs had their own cutoff and k-meshes, with no correction. The electrons' responses are plain r²SCAN's. The spectrum is of independent electrons on a finer mesh, with the empty bands raised by HSE06's shift. Tauc's line is fitted where α is 30,000 to 200,000 per cm, and no gap is given where it ends well below the cells' lowest transitions. The index is at 633 nm, from ε∞ in a finite field, with that spectrum's dispersion.", "check_against_measurements": {"summary": "Against measurements on dense films and bulk glasses of oxides and oxynitrides, this method's mean error, and its root-mean-square error in a change, were: density 1% low and 5% (45 cases); Young's modulus 18% low and 21% (29 cases); index 1% high and 3% (34 cases); dielectric constant κ 3% low and 37% (76 cases); Tauc gap 13% low and 23% (31 cases, and 1 with no value). Over amorphous materials of all sorts, they were 1% high and 2% for 50 bond lengths, and 1% high and 13% for 53 coordination numbers. No formation energy or thermal conductivity was compared.", "properties": {"density": {"bar": "met", "least_change_taken_as_resolved": "12%"}, "Young's modulus": {"bar": "missed, with an error in a change of 21% (23% among films), against a bar of 11% and 64% for predicting no change", "least_change_taken_as_resolved": "26%"}, "refractive index": {"bar": "missed, with an error in a change of 4.1% among films, against a bar of 3.5% and 19% for predicting no change", "least_change_taken_as_resolved": "7%"}, "dielectric constant κ": {"bar": "missed, with an error in a change of 37% (45% among films), against a bar of 15% and 90% for predicting no change", "least_change_taken_as_resolved": "57%"}, "Tauc gap": {"bar": "missed, with an error in a change of 23%, against a bar of 9% and 39% for predicting no change", "least_change_taken_as_resolved": "26%"}, "mean bond length": {"bar": "missed, with an error in a change of 2.7% among films, against a bar of 2% and 22% for predicting no change", "least_change_taken_as_resolved": "4%"}, "mean coordination number": {"bar": "missed, with an error in a change of 13% (15% among films), against a bar of 10% and 69% for predicting no change", "least_change_taken_as_resolved": "17%"}}}, "known_limit": "In the comparison with measurements, five of nine films with much La or Zr had a calculated κ of 1.6 to 1.8 times the measured one, though two of LaLuO₃ had a third too little. So a rise in κ that comes from adding either may not be real.", "atoms_in_the_cell": {"Al": 10, "O": 65, "Ti": 12, "Zr": 13}, "density_g_per_cm3": 4.266, "youngs_modulus_gpa": 117.562, "mean_coordination": 5.543, "mean_bond_length_angstrom": 1.982, "formation_energy_ev_per_atom": -3.391, "bulk_modulus_gpa": 114.091, "shear_modulus_gpa": 44.254, "failures": [], "structure_from_the_learned_potential": {"cubic_cell_side_angstrom": 10.628, "positions_angstrom": {"Al": [[8.076, 9.453, 9.018], [9.56, 5.024, 7.719], [2.749, 5.706, 1.34], [8.307, 3.275, 5.281], [2.543, 3.276, 5.367], [7.127, 2.041, 8.191], [4.898, 0.507, 1.632], [6.792, 2.157, 2.769], [10.253, 10.011, 6.515], [4.202, 3.403, 3.233]], "O": [[0.079, 1.039, 6.68], [3.734, 6.932, 0.365], [6.205, 10.493, 5.593], [7.211, 0.27, 8.522], [1.092, 9.007, 6.68], [8.981, 5.083, 0.566], [0.356, 1.427, 4.081], [3.994, 4.288, 4.966], [7.096, 2.669, 6.452], [10.414, 7.244, 9.645], [6.462, 9.18, 10.218], [0.063, 8.389, 1.606], [7.439, 8.363, 7.655], [3.093, 0.103, 8.299], [6.624, 0.501, 2.09], [1.359, 0.573, 1.413], [6.963, 6.684, 5.828], [3.176, 2.689, 10.388], [9.391, 6.547, 2.631], [9.523, 1.663, 0.866], [2.649, 2.61, 3.584], [3.814, 0.028, 2.926], [1.381, 4.627, 4.961], [5.995, 5.456, 0.788], [0.88, 9.88, 9.915], [4.012, 4.679, 9.469], [5.036, 5.892, 7.204], [1.272, 5.957, 2.308], [5.345, 8.808, 1.899], [4.272, 0.184, 0.028], [5.643, 2.553, 4.063], [8.876, 9.661, 10.627], [0.938, 9.508, 3.892], [7.393, 7.344, 1.247], [5.955, 5.554, 3.532], [9.648, 9.479, 8.082], [9.221, 9.351, 5.298], [7.893, 8.494, 3.494], [3.056, 7.595, 3.392], [5.814, 6.924, 9.331], [1.789, 3.568, 7.087], [7.366, 3.427, 1.679], [9.608, 3.691, 6.465], [8.282, 2.072, 3.876], [7.955, 5.377, 8.212], [4.657, 8.756, 7.705], [10.36, 3.557, 2.576], [0.222, 7.222, 4.541], [10.561, 6.243, 6.973], [9.354, 10.294, 2.506], [1.57, 5.03, 0.117], [8.916, 2.178, 8.586], [8.513, 4.696, 4.215], [3.258, 1.591, 5.702], [4.948, 2.291, 1.77], [1.131, 2.124, 9.169], [10.389, 4.164, 9.016], [5.362, 8.146, 4.68], [2.391, 8.15, 8.599], [2.79, 6.885, 6.003], [2.127, 5.608, 8.344], [6.78, 2.951, 9.745], [5.304, 1.581, 7.91], [3.138, 9.578, 5.21], [3.868, 4.543, 1.926]], "Ti": [[10.506, 10.106, 0.949], [6.779, 6.586, 7.698], [0.534, 8.514, 8.706], [1.812, 8.112, 4.746], [5.677, 7.287, 0.482], [9.84, 1.846, 2.797], [2.982, 9.34, 7.188], [4.31, 8.865, 3.43], [2.082, 3.92, 9.342], [1.544, 5.578, 6.613], [10.568, 2.469, 7.716], [9.823, 8.519, 3.484]], "Zr": [[5.248, 10.35, 8.895], [7.549, 9.372, 1.575], [7.242, 8.755, 5.502], [10.519, 6.323, 0.799], [2.294, 0.86, 10.222], [4.969, 6.113, 5.149], [3.826, 6.627, 8.769], [5.122, 3.706, 0.229], [5.34, 1.583, 5.855], [8.769, 3.196, 10.463], [7.544, 5.451, 2.324], [10.516, 5.155, 3.748], [2.194, 0.671, 4.056]]}}, "structure_relaxed_by_dft": {"cubic_cell_side_angstrom": 10.612, "positions_angstrom": {"Al": [[8.072, 9.439, 8.993], [9.556, 5.023, 7.726], [2.725, 5.737, 1.358], [8.283, 3.275, 5.315], [2.531, 3.244, 5.364], [7.107, 2.053, 8.219], [4.907, 0.581, 1.62], [6.809, 2.141, 2.809], [10.237, 9.984, 6.49], [4.219, 3.442, 3.239]], "O": [[0.028, 1.035, 6.677], [3.728, 6.903, 0.339], [6.196, 10.502, 5.602], [7.209, 0.277, 8.509], [1.096, 8.999, 6.643], [8.969, 5.075, 0.538], [0.377, 1.418, 4.104], [3.978, 4.279, 4.975], [7.074, 2.69, 6.488], [10.388, 7.24, 9.603], [6.451, 9.146, 10.187], [10.562, 8.403, 1.609], [7.429, 8.345, 7.642], [3.095, 0.102, 8.299], [6.617, 0.492, 2.097], [1.405, 0.545, 1.456], [6.938, 6.681, 5.798], [3.113, 2.706, 10.43], [9.351, 6.519, 2.644], [9.598, 1.597, 0.876], [2.682, 2.593, 3.565], [3.859, 0.013, 2.891], [1.366, 4.584, 4.95], [6.005, 5.4, 0.775], [0.882, 9.87, 9.935], [3.96, 4.64, 9.382], [5.016, 5.886, 7.167], [1.243, 5.984, 2.314], [5.368, 8.712, 1.878], [4.293, 0.223, 0.03], [5.651, 2.567, 4.079], [8.848, 9.684, 10.599], [0.967, 9.471, 3.836], [7.411, 7.303, 1.194], [5.918, 5.515, 3.506], [9.641, 9.467, 8.065], [9.209, 9.333, 5.274], [7.872, 8.475, 3.465], [3.104, 7.51, 3.399], [5.79, 6.897, 9.287], [1.786, 3.552, 7.08], [7.492, 3.368, 1.741], [9.595, 3.688, 6.475], [8.277, 2.042, 3.948], [7.94, 5.356, 8.194], [4.656, 8.759, 7.649], [10.337, 3.542, 2.575], [0.224, 7.209, 4.525], [10.53, 6.224, 6.919], [9.335, 10.309, 2.53], [1.557, 5.079, 0.121], [8.893, 2.221, 8.621], [8.488, 4.681, 4.236], [3.236, 1.562, 5.696], [4.99, 2.341, 1.781], [1.118, 2.1, 9.157], [10.437, 4.166, 8.993], [5.366, 8.159, 4.657], [2.394, 8.149, 8.555], [2.784, 6.875, 5.994], [2.074, 5.618, 8.325], [6.756, 2.925, 9.796], [5.286, 1.589, 7.929], [3.135, 9.554, 5.162], [3.835, 4.552, 1.912]], "Ti": [[10.451, 10.2, 0.954], [6.769, 6.568, 7.665], [0.543, 8.525, 8.701], [1.816, 8.093, 4.722], [5.69, 7.242, 0.457], [9.821, 1.83, 2.848], [2.987, 9.354, 7.149], [4.32, 8.828, 3.385], [2.008, 3.941, 9.335], [1.533, 5.561, 6.585], [10.553, 2.461, 7.709], [9.812, 8.492, 3.45]], "Zr": [[5.254, 10.323, 8.88], [7.533, 9.335, 1.559], [7.233, 8.756, 5.486], [10.469, 6.354, 0.8], [2.304, 0.863, 10.212], [4.936, 6.125, 5.118], [3.802, 6.614, 8.721], [5.042, 3.708, 0.189], [5.319, 1.606, 5.877], [8.761, 3.165, 10.514], [7.533, 5.418, 2.321], [10.482, 5.143, 3.757], [2.218, 0.657, 3.993]]}}, "run_times": ["melt and quench on the learned potential PET-MAD-S 1.6 (with VASP's single points, to correct its pressure), 6 runs (97 to 102 atoms): 6,316 to 7,103 s each on 4 vCPUs (AMD EPYC).", "r²SCAN+rVV10 relaxation in VASP, 6 runs (97 to 102 atoms): 809 to 8,563 s each on 16 vCPUs (AMD EPYC, Intel Xeon).", "r²SCAN response to a field in VASP, 4 runs (97 to 102 atoms): 1,272 to 2,049 s each on 16 vCPUs (AMD EPYC, Intel Xeon).", "r²SCAN+rVV10 force constants in VASP, 4 runs (97 to 102 atoms): 772 to 1,734 s each on 16 vCPUs (AMD EPYC, Intel Xeon).", "r²SCAN+rVV10 elastic constants in VASP, 6 runs (97 to 102 atoms): 920 to 2,873 s each on 16 vCPUs (AMD EPYC, Intel Xeon).", "HSE06 levels in VASP, 4 runs (97 to 102 atoms): 219 to 327 s each on 16 vCPUs (AMD EPYC, Intel Xeon).", "r²SCAN optical spectrum in VASP, 4 runs (97 to 102 atoms): 715 to 905 s each on 16 vCPUs (AMD EPYC)."]}